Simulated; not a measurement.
{"formula": "La3MgAg", "space_group": "Cmcm", "property": "relaxed structure and formation energy", "method": {"name": "r²SCAN", "program": "dft", "known_error": "On alloys and other crystals with few anions or none in our tests, it missed measured formation enthalpies by 0.05 eV per atom and volumes by 1.5% on average. Its competing phases and elements may have used any of our builds. Put on one zero, their energies agreed within 0.13 meV per atom in nine of ten, but about one magnetic run in fifty ended in another state."}, "notes": ["A learned potential took the relaxation's first steps, and DFT finished it. No distortion of lower symmetry was looked for, except any that an order of spins or orbitals brings, so the crystal may be unstable against one.", "The hull is built from a list of measured and predicted phases of these elements, in the same method. Most of those were relaxed by a learned potential and then loosely by DFT, which in a few left the potential's cell as it was.", "In our tests the cohesive energies of 22 transition metals missed by 0.4 eV per atom on average, and a compound carries its elements' errors in proportion.", "The states at the Fermi level are averaged over about 0.1 eV.", "A label such as La1 counts that element's sites, in the structure's order.", "The formation energy is relative to double hcp La, hcp Mg and fcc Ag.", "Our list of phases has no other structure of this formula, so none was compared."], "caution": "Some of these results are doubtful; see the notes after them.", "values": {"formation_energy_eV_per_atom": -0.109, "energy_above_hull_meV_per_atom": 57, "cohesive_energy_eV_per_atom": 3.38, "band_gap_eV": 0.0, "states_at_fermi_level_per_eV_per_atom": 0.96, "unenhanced_sommerfeld_coefficient_mJ_per_K2_per_mol_of_atoms": 2.26, "density_g_per_cm3": 5.81, "volume_Å3_per_atom": 31.36, "magnetic_order": "ferrimagnetic", "kind_of_order_is_decided_in_this_method": true, "net_moment_μB_per_formula_unit": 0.52, "dimensions_of_bonding": 3, "is_polar": false, "nearest_neighbours_Å": {"La–Mg": 3.32, "La–Ag": 3.34}, "neighbours": {"La1": "2 Mg at 3.35 Å, 2 Ag at 3.38 Å and 9 La at 3.71 to 3.91 Å", "La2": "4 Ag (2 at 3.38 and 2 at 3.39 Å), 4 Mg (2 at 3.40 and 2 at 3.41 Å) and 6 La (1 at 3.87, 4 at 3.90 and 1 at 3.91 Å)", "La3": "2 Mg at 3.32 Å, 2 Ag at 3.34 Å and 9 La at 3.76 to 3.90 Å", "Mg": "8 La at 3.32 to 3.41 Å", "Ag": "8 La (2 at 3.34, 4 at 3.38 and 2 at 3.39 Å)"}, "shortest_distances_of_other_pairs_Å": {"Mg–Ag": 3.9}, "lowest_mixture_of_other_formulas": [{"formula": "La4Mg", "space_group": "I4/mmm", "share_of_atoms": 0.4, "formation_energy_eV_per_atom": -0.065, "structure_is_from": "the Materials Project"}, {"formula": "LaMgAg", "space_group": "P-62m", "share_of_atoms": 0.36, "formation_energy_eV_per_atom": -0.268, "structure_is_from": "the Materials Project"}, {"formula": "La2Ag", "space_group": "Pnma", "share_of_atoms": 0.24, "formation_energy_eV_per_atom": -0.181, "structure_is_by_analogy": true}], "energy_above_that_mixture_meV_per_atom": 57}, "structure": {"cell": {"a": 5.513, "b": 20.654, "c": 5.508}, "sites": [["La", "4c", 0, 0.0603, 0.25], ["La", "4c", 0, 0.2496, 0.25], ["La", "4c", 0, 0.4368, 0.25], ["Mg", "4c", 0, 0.8469, 0.25], ["Ag", "4c", 0, 0.6548, 0.25]], "relaxed_in": "r²SCAN", "before_relaxation": {"source": "a calculated one from the Alexandria database", "space_group": "Cmcm", "cell": {"a": 5.474, "b": 20.719, "c": 5.473}, "sites": [["La", "4c", 0, 0.0584, 0.25], ["La", "4c", 0, 0.2492, 0.25], ["La", "4c", 0, 0.4369, 0.25], ["Mg", "4c", 0, 0.8472, 0.25], ["Ag", "4c", 0, 0.6567, 0.25]]}}, "notes_on_the_results": {"notes": ["DFT often gives a metal weak moments that the real one lacks, so this one's may not be real."]}, "run_times": {"relaxation_and_ground_state": ["The learned potential PET-MAD, first guess at the structure, which DFT may not use (10 atoms): 16 s on 4 vCPUs (AMD EPYC).", "r²SCAN single point, 8 runs (10 atoms): from 18 s (144 k-points, light settings) to 2.6 min (144 k-points, spin-polarised, light settings) on 4 vCPUs (AMD EPYC), summing to 11 min.", "r²SCAN single point, 19 runs (spin-polarised): from 20 s (10 atoms, 160 k-points, light settings) to 3.2 min (20 atoms, 80 k-points, light settings) on 16 vCPUs (AMD EPYC), summing to 27 min.", "r²SCAN relaxation (10 atoms, 128 k-points, spin-polarised, 5 steps): 48 s on 16 vCPUs (AMD EPYC).", "r²SCAN single point with band energies (20 atoms, 160 k-points, bands at 96 k-points, spin-polarised): 2.6 min on 16 vCPUs (AMD EPYC).", "Together these used 8.8 vCPU-hours."]}}